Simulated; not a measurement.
{"material": "amorphous SiO₂/largely crystalline HfO₂ with an oxide layer of 75% Be and 25% Ga", "family": "dipole layers between amorphous silica and largely crystalline hafnia", "design": {"dopant": "Ga", "codopant": "Be", "share": 75}, "added_cations_1e14_per_cm2": {"Be": 5.44, "Ga": 1.81}, "method": "Learned potentials made this structure. NEP89 quenched the two films, and PET-MAD relaxed them, and then, with every mass set to 25 u, melted the middle of the stack at 5000 K, held it at 3200 K for 4.5 ps, cooled it to 1400 K in 9 ps and then to 100 K, and relaxed it. r²SCAN at 500 eV (PAW, Γ point, dipole correction) then relaxed it for up to 12 steps, towards 0.12 eV/Å. Atoms tagged 0 stayed where the potentials put them, and those tagged 2 moved as one body. The undoped stacks' and crystalline oxides' values were calculated beforehand in the DFT code, with the same PAW files. A threshold shift is the vacuum step of a blank, which is the same stack with a layer of HfO₂, less this stack's.", "check_against_measurements": "This method missed its check: for six elements, differences between mean shifts were 0.32 V off, where 0.25 was allowed and predicting no change gives 0.44. That supports a large change's direction, and not its size. The other quantities are unchecked. No measured shift was compared for Be. No measured shift was compared for Ga.", "limits": "There is no silicon channel, gate metal or fixed charge, and the layer was put at the interface by hand. The potentials have no explicit long-range electrostatics. PET-MAD's energies favour large dipoles more than r²SCAN's do, so it probably exaggerates differences between layers. The slab's free faces can set its gap. The melt's height is fixed by an assumed volume for each oxide, which the added thickness mostly repeats.", "note": "This is one small glass. Its step scatters from glass to glass by 0.6 to 1.2 V, depending on the layer, so only the mean of many is a prediction. A state's shares are as the DFT code divides it among the atoms, and another division would give other shares.", "zero_of_the_shifts": "The blank only adds HfO₂ to HfO₂, which should shift nothing, yet its vacuum step lies 0.26 ± 0.05 V from that of the stack with no layer, for an unknown cause. So the zero of these shifts is unsure by about that much, and those from the blank were mostly more negative than the measured ones.", "threshold_shift_of_all_cells_V": {"mean": 0.144, "standard_error": 0.078, "cells": 127, "mean_from_the_stack_with_no_layer": 0.412}, "r2SCAN": {"vacuum_step_hafnia_less_silica_eV": -2.438, "slab_gap_eV": 3.61, "highest_filled_state_shares": {"Si": 0.03, "O": 0.94, "Hf": 0.0, "Ga": 0.0, "Be": 0.02}, "lowest_empty_state_shares": {"Si": 0.0, "O": 0.4, "Hf": 0.6, "Ga": 0.0, "Be": 0.0}, "threshold_shift_V": 0.296, "largest_force_left_eV_per_angstrom": 0.076, "dopants": {"Be": {"effective_coordination_number": 3.09, "oxygen_bond_angstrom": 1.579, "share_of_its_oxygens_on_Si": 0.68, "share_of_its_oxygens_on_Hf": 0.47}, "Ga": {"effective_coordination_number": 3.92, "oxygen_bond_angstrom": 1.856, "share_of_its_oxygens_on_Si": 0.75, "share_of_its_oxygens_on_Hf": 0.5}}, "Si_O_Si_bridges": 38, "oxygens_on_one_Si": 20, "O_O_bonds": 0}, "structure_from_the_learned_potentials": {"cell_angstrom": [10.5, 10.5, 28.0], "elements": "Si Si O O O Si O Si Si O O Si O O Si O O O O O O Si O O Si Si Si Si O O O Si O O O O Si O Si O O O O O Si O O O Si O O Si O Si O O Si O O O Si O Si O O O O O Si O Si O Hf O Hf O O O O O O O O O Hf Hf Hf Hf O O O O O O O Hf Hf Hf O O O O O Hf Hf O O O O Hf O Hf O O O Hf O Hf Hf O Hf O O Hf O O O O Hf Hf Hf O Hf O O O O O Hf O Hf O O O O O Ga O Be Be O Be O Be Ga O O O O Be Be", "tags": "11010011101110000100101101000010011000100000001101111100010111110011101111111111112121212122211211222122222122221212212212121221212111212111122211111111111111111", "positions_angstrom": [[9.291, 5.258, 12.931], [5.676, 7.504, 9.616], [6.332, 1.3, 5.281], [4.716, 4.724, 12.851], [5.314, 8.679, 8.489], [4.929, 1.329, 6.135], [5.243, 2.521, 11.353], [8.121, 4.966, 10.357], [0.675, 2.185, 15.356], [9.841, 3.925, 7.008], [6.677, 4.737, 11.09], [6.606, 10.209, 14.247], [1.614, 1.685, 16.646], [1.359, 10.039, 5.528], [8.41, 9.022, 7.475], [3.289, 8.158, 5.708], [5.456, 6.79, 6.504], [8.698, 6.511, 10.147], [3.045, 9.826, 7.721], [9.927, 9.384, 7.046], [4.396, 6.607, 10.099], [8.284, 3.799, 7.47], [3.025, 2.403, 9.897], [9.632, 2.155, 15.769], [10.483, 0.13, 6.173], [0.345, 9.126, 11.899], [7.74, 1.018, 6.056], [6.879, 6.454, 7.199], [4.402, 2.863, 6.215], [0.426, 1.409, 7.043], [1.213, 2.866, 11.66], [3.821, 6.833, 6.487], [3.861, 0.31, 5.445], [3.221, 1.095, 12.234], [5.394, 0.029, 13.219], [8.003, 7.577, 6.87], [0.567, 2.962, 7.434], [3.082, 6.84, 7.965], [1.684, 3.319, 10.204], [7.867, 2.301, 7.042], [8.279, 9.181, 9.067], [9.19, 0.723, 5.302], [6.716, 6.516, 8.818], [3.444, 5.372, 5.861], [4.472, 10.071, 8.494], [1.948, 3.514, 6.86], [7.644, 9.185, 13.592], [4.39, 0.184, 10.017], [2.856, 9.693, 6.09], [6.844, 3.314, 13.396], [9.197, 4.502, 11.518], [3.342, 5.73, 9.173], [6.669, 8.08, 10.774], [3.943, 0.6, 13.651], [8.104, 3.951, 9.062], [0.556, 2.949, 9.052], [3.469, 4.04, 6.81], [9.382, 8.708, 11.312], [7.447, 10.14, 6.837], [10.431, 9.2, 13.537], [5.894, 3.794, 12.178], [1.429, 7.942, 11.868], [4.076, 5.54, 14.095], [9.401, 4.222, 14.214], [3.98, 4.497, 8.315], [5.157, 0.792, 7.668], [2.175, 4.949, 10.033], [7.363, 5.062, 15.664], [4.026, 1.56, 10.836], [7.414, 4.981, 6.774], [8.275, 8.097, 10.333], [0.836, 0.098, 11.585], [9.423, 8.84, 17.165], [7.039, 2.829, 17.053], [7.516, 1.484, 18.509], [0.253, 5.992, 13.282], [7.879, 10.157, 17.477], [3.935, 4.507, 15.388], [0.6, 3.763, 17.947], [0.104, 10.232, 18.064], [5.68, 5.246, 18.253], [7.247, 7.553, 17.05], [2.353, 9.546, 22.71], [5.842, 9.162, 15.399], [2.351, 2.862, 21.185], [2.469, 3.77, 17.125], [5.851, 8.111, 21.19], [2.301, 9.394, 17.629], [4.102, 6.708, 20.704], [8.99, 8.016, 15.355], [9.353, 9.542, 22.715], [7.601, 9.23, 20.898], [2.351, 1.486, 22.657], [1.351, 3.716, 15.287], [5.887, 0.216, 18.879], [4.104, 0.197, 22.282], [4.095, 6.64, 18.543], [7.838, 3.02, 15.13], [2.352, 6.736, 22.66], [0.602, 9.23, 20.895], [0.604, 6.709, 20.703], [8.133, 6.338, 13.242], [0.601, 3.98, 20.892], [5.852, 2.863, 21.185], [7.603, 0.196, 22.283], [2.349, 4.295, 22.711], [7.6, 6.71, 20.704], [5.829, 2.698, 19.129], [4.1, 1.459, 20.701], [7.602, 5.446, 22.284], [0.604, 1.458, 20.699], [9.352, 2.862, 21.184], [9.373, 7.643, 18.788], [5.853, 4.291, 22.714], [4.148, 7.829, 16.865], [4.101, 5.446, 22.286], [7.603, 1.458, 20.7], [5.93, 9.243, 17.504], [0.602, 5.446, 22.282], [9.352, 6.733, 22.658], [0.677, 1.608, 18.569], [4.102, 3.98, 20.897], [4.084, 10.313, 17.216], [9.352, 8.112, 21.189], [5.783, 7.871, 19.072], [4.105, 9.232, 20.893], [9.352, 1.482, 22.653], [2.484, 7.965, 18.998], [2.353, 8.113, 21.188], [4.139, 1.328, 18.612], [0.603, 0.197, 22.281], [8.898, 5.05, 18.674], [7.432, 6.305, 18.611], [0.992, 9.039, 16.114], [5.851, 9.54, 22.719], [2.367, 0.315, 18.991], [9.352, 4.293, 22.712], [2.554, 2.746, 19.007], [7.254, 6.833, 14.97], [7.197, 1.029, 14.93], [0.239, 5.661, 18.49], [5.853, 1.48, 22.652], [7.602, 3.98, 20.895], [5.849, 6.731, 22.66], [5.124, 6.791, 14.57], [4.367, 2.848, 17.104], [1.315, 9.898, 14.518], [0.28, 6.155, 16.586], [5.797, 3.619, 17.818], [1.343, 1.417, 12.212], [1.051, 1.247, 14.075], [4.645, 8.079, 15.355], [4.096, 1.851, 14.624], [1.588, 6.753, 12.788], [0.344, 5.253, 15.014], [2.685, 6.244, 13.758], [2.556, 5.446, 18.17], [9.297, 2.198, 19.065], [3.122, 9.823, 14.297], [9.035, 8.792, 14.027], [4.38, 2.996, 15.485]]}, "structure_after_r2SCAN": {"cell_angstrom": [10.5, 10.5, 28.0], "elements": "Si Si O O O Si O Si Si O O Si O O Si O O O O O O Si O O Si Si Si Si O O O Si O O O O Si O Si O O O O O Si O O O Si O O Si O Si O O Si O O O Si O Si O O O O O Si O Si O Hf O Hf O O O O O O O O O Hf Hf Hf Hf O O O O O O O Hf Hf Hf O O O O O Hf Hf O O O O Hf O Hf O O O Hf O Hf Hf O Hf O O Hf O O O O Hf Hf Hf O Hf O O O O O Hf O Hf O O O O O Ga O Be Be O Be O Be Ga O O O O Be Be", "tags": "11010011101110000100101101000010011000100000001101111100010111110011101111111111112121212122211211222122222122221212212212121221212111212111122211111111111111111", "positions_angstrom": [[9.312, 5.261, 12.826], [5.677, 7.506, 9.612], [6.332, 1.3, 5.281], [4.641, 4.704, 12.709], [5.314, 8.679, 8.489], [4.929, 1.329, 6.135], [5.259, 2.51, 11.288], [8.106, 4.976, 10.323], [0.708, 2.177, 15.169], [9.841, 3.925, 7.008], [6.66, 4.761, 11.045], [6.656, 10.228, 14.083], [1.645, 1.649, 16.446], [1.359, 10.039, 5.528], [8.41, 9.022, 7.475], [3.289, 8.158, 5.708], [5.456, 6.79, 6.504], [8.7, 6.51, 10.132], [3.045, 9.826, 7.721], [9.927, 9.384, 7.046], [4.404, 6.601, 10.096], [8.284, 3.799, 7.47], [3.023, 2.427, 9.853], [9.668, 2.116, 15.592], [10.483, 0.13, 6.173], [0.405, 9.131, 11.758], [7.74, 1.018, 6.056], [6.879, 6.454, 7.199], [4.402, 2.863, 6.215], [0.426, 1.409, 7.043], [1.224, 2.886, 11.641], [3.821, 6.833, 6.487], [3.861, 0.31, 5.445], [3.217, 1.096, 12.15], [5.422, 0.028, 13.079], [8.003, 7.577, 6.87], [0.567, 2.962, 7.434], [3.082, 6.84, 7.965], [1.683, 3.338, 10.183], [7.867, 2.301, 7.042], [8.279, 9.181, 9.067], [9.19, 0.723, 5.302], [6.716, 6.516, 8.818], [3.444, 5.372, 5.861], [4.472, 10.071, 8.494], [1.948, 3.514, 6.86], [7.744, 9.315, 13.375], [4.389, 0.182, 10.004], [2.856, 9.693, 6.09], [6.795, 3.379, 13.352], [9.193, 4.462, 11.448], [3.345, 5.736, 9.165], [6.674, 8.076, 10.772], [3.975, 0.585, 13.527], [8.104, 3.951, 9.062], [0.556, 2.949, 9.052], [3.469, 4.04, 6.81], [9.424, 8.684, 11.253], [7.447, 10.14, 6.837], [10.506, 9.208, 13.399], [5.866, 3.802, 12.095], [1.481, 7.936, 11.723], [4.061, 5.535, 13.965], [9.428, 4.24, 14.115], [3.98, 4.497, 8.315], [5.157, 0.792, 7.668], [2.166, 4.968, 10.021], [7.451, 5.098, 15.633], [4.026, 1.574, 10.771], [7.414, 4.981, 6.774], [8.272, 8.095, 10.314], [0.882, 0.101, 11.426], [9.478, 8.743, 16.986], [7.078, 2.814, 16.897], [7.554, 1.414, 18.298], [0.258, 6.018, 13.158], [7.939, 10.09, 17.306], [3.949, 4.492, 15.254], [0.628, 3.706, 17.761], [0.146, 10.153, 17.872], [5.696, 5.163, 18.074], [7.339, 7.53, 16.898], [2.376, 9.43, 22.499], [5.932, 9.096, 15.205], [2.374, 2.746, 20.974], [2.5, 3.714, 16.944], [5.874, 7.995, 20.979], [2.358, 9.317, 17.429], [4.125, 6.591, 20.493], [8.999, 8.029, 15.148], [9.376, 9.426, 22.504], [7.624, 9.113, 20.687], [2.374, 1.37, 22.446], [1.365, 3.713, 15.121], [5.928, 0.145, 18.68], [4.127, 0.08, 22.071], [4.131, 6.566, 18.331], [7.883, 3.02, 15.008], [2.375, 6.62, 22.449], [0.625, 9.113, 20.684], [0.628, 6.592, 20.492], [8.135, 6.323, 13.119], [0.624, 3.863, 20.681], [5.875, 2.747, 20.974], [7.626, 0.079, 22.072], [2.372, 4.178, 22.5], [7.623, 6.593, 20.493], [5.852, 2.609, 18.936], [4.124, 1.342, 20.49], [7.625, 5.33, 22.072], [0.627, 1.341, 20.488], [9.375, 2.746, 20.973], [9.413, 7.561, 18.636], [5.876, 4.174, 22.503], [4.209, 7.766, 16.67], [4.124, 5.33, 22.075], [7.626, 1.342, 20.489], [5.996, 9.177, 17.322], [0.626, 5.329, 22.072], [9.375, 6.617, 22.447], [0.702, 1.528, 18.356], [4.125, 3.864, 20.686], [4.136, 10.243, 17.021], [9.375, 7.996, 20.978], [5.818, 7.783, 18.869], [4.128, 9.116, 20.682], [9.375, 1.366, 22.442], [2.517, 7.882, 18.797], [2.376, 7.996, 20.977], [4.172, 1.25, 18.403], [0.626, 0.08, 22.07], [8.945, 4.961, 18.542], [7.474, 6.188, 18.383], [1.034, 8.977, 15.935], [5.874, 9.424, 22.508], [2.401, 0.236, 18.782], [9.376, 4.176, 22.501], [2.574, 2.658, 18.809], [7.277, 6.821, 14.835], [7.184, 1.047, 14.822], [0.276, 5.587, 18.353], [5.876, 1.364, 22.441], [7.626, 3.864, 20.684], [5.872, 6.615, 22.449], [5.15, 6.752, 14.402], [4.41, 2.807, 16.936], [1.376, 9.886, 14.374], [0.278, 6.174, 16.466], [5.813, 3.55, 17.649], [1.36, 1.408, 12.116], [1.093, 1.232, 13.903], [4.687, 8.054, 15.166], [4.114, 1.836, 14.494], [1.598, 6.764, 12.668], [0.384, 5.28, 14.888], [2.666, 6.263, 13.688], [2.586, 5.375, 17.996], [9.328, 2.111, 18.866], [3.179, 9.794, 14.177], [9.084, 8.822, 13.832], [4.432, 2.986, 15.328]]}, "run_times": ["melt and quench of 2 cells with the learned potential PET-MAD, 64 runs (161 atoms): 1,880 to 5,848 s each on 4 vCPUs (AMD EPYC, Intel Xeon).", "r²SCAN relaxation, 127 runs (161 atoms): 128 to 845 s each on 16 vCPUs (AMD EPYC, Intel Xeon).", "HSE06 single point, 4 runs (161 atoms): 317 to 617 s each on 16 vCPUs (AMD EPYC)."]}